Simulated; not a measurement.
{"formula": "Pb2ZrTiO6", "space_group": "Cm", "property": "elastic stiffness", "method": {"name": "r²SCAN, from the stresses under strains of about 1% with the atoms relaxed, at 0 K", "program": "dft", "known_error": "In our tests of r²SCAN on semiconductors and insulators without moments, the bulk modulus was typically 6% from the measured one (167 crystals), and the shear modulus 4%, mostly too high (57)."}, "notes": ["The constants are the independent ones, in Voigt's notation, with x along a and y in the plane of a and b.", "The first three moduli are a polycrystal's, as Hill's means of Reuss's and Voigt's bounds, and they give the sound speeds and the Debye temperature. The hydrostatic bulk modulus is a single crystal's, in the limit of zero pressure. The minimum conductivity is Cahill's estimate of what vibrations alone would carry in the same solid fully disordered, at high temperature, and isn't the crystal's.", "An elastically stable crystal can still have unstable vibrations.", "The values leave out spin–orbit coupling.", "The remaining notes are on the crystal's structure and ground state.", "In a wide-gap oxide of Ti, V, Nb, Ta, Mo or W, the gap in r²SCAN is typically 0 to 15% below the measured edge of absorption, by our tests.", "With spin–orbit coupling a gap in r²SCAN is usually too narrow, so it needn't be nearer the real one than the gap without."], "caution": "Some of these results are doubtful; see the notes after them.", "values": {"bulk_modulus_GPa": 117, "shear_modulus_GPa": 39.4, "young_modulus_GPa": 106, "poisson_ratio": 0.35, "elastically_stable": true, "elastic_constants_GPa": {"C11": 146, "C12": 55.4, "C13": 99.0, "C22": 228, "C23": 95.9, "C33": 216, "C44": 72.1, "C55": 62.2, "C66": 10.5, "C15": -6.6, "C25": 8.9, "C35": 24.8, "C46": 9.5}, "density_g_per_cm3": 7.81, "hydrostatic_bulk_modulus_GPa": 113, "bulk_modulus_bounds_GPa": [113, 121], "shear_modulus_bounds_GPa": [27.2, 51.6], "universal_anisotropy_index": 4.6, "bulk_over_shear_modulus": 2.97, "young_moduli_along_x_y_z_GPa": [94.6, 184, 121], "linear_compressibilities_along_x_y_z_per_TPa": [5.01, 2.69, 1.18], "longitudinal_sound_speed_km_per_s": 4.66, "transverse_sound_speed_km_per_s": 2.25, "mean_sound_speed_km_per_s": 2.52, "debye_temperature_K": 313, "minimum_lattice_thermal_conductivity_W_per_m_K": 0.88}, "measured": ["Measured on PbZr0.5Ti0.5O3 (alloy): bulk modulus 76 GPa (ceramic, sample possibly porous).", "Measured on PbZr0.5Ti0.5O3 (alloy): shear modulus 30 GPa (ceramic, sample possibly porous)."], "structure": {"cell": {"a": 5.962, "b": 5.804, "c": 7.983, "beta": 90.44}, "sites": [["Pb", "2a", 0, 0, 0], ["Pb", "2a", 0.001, 0, 0.5207], ["Zr", "2a", 0.4454, 0, 0.2727], ["Ti", "2a", 0.4693, 0, 0.7731], ["O", "2a", 0.3984, 0, 0.0136], ["O", "2a", 0.4001, 0, 0.5399], ["O", "4b", 0.1559, 0.2506, 0.7797], ["O", "4b", 0.1641, 0.2363, 0.2844]], "relaxed_in": "r²SCAN", "starting_structure": "a calculated one from the Materials Project"}, "ground_state": {"method": "r²SCAN", "program": "dft", "energy_above_hull_meV_per_atom": 29, "magnetic_order": "none"}, "notes_on_the_results": {"notes": ["The crystal is so anisotropic that its polycrystal's shear modulus, and what follows from that, is only a rough guide.", "The remaining notes are on the crystal's structure and ground state.", "The crystal's relaxation began in space group P1 with 10 atoms in the primitive cell, and ended within 0.03 Å of the higher symmetry of space group Cm.", "Another structure of this formula, one from the Materials Project in space group P4mm, lies 8 meV per atom below the crystal."]}, "run_times": {"this_property": ["r²SCAN relaxation in a fixed cell for the elastic constants, 13 runs (10 atoms, 128 k-points): from 6 s (1 step) to 24 s (7 steps) on 16 vCPUs (AMD EPYC), summing to 4.0 min."]}}